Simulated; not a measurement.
{"formula": "Ag2ZnSiS4", "space_group": "Pc", "property": "point defect", "of": {"defect": "Al on Zn's site"}, "method": {"name": "DD-RSH-CAM supercell at one k-point, with the atoms held where r²SCAN left them after a search in PBEsol, and corrected for its size", "program": "VASP 6.6.1, with our DFT code for the band gap and the permittivities, and pydefect 0.10.1 for the correction", "known_error": "Seventeen donors' levels were 0.19 eV from measured ones on average, but the six deeper than 0.1 eV were 0.4 off and the worst 1.7."}, "notes": ["Charges from +1 to −1 were calculated, in a supercell of 64 atoms whose images lie 12.1 Å apart. There, at one mean-value k-point, away from Γ, VASP relaxed ten defect structures with PBEsol, and then, with r²SCAN, the best at each charge that the defect held. A relaxation stops, often at its first step in the second functional, once it is predicted to gain under 4 meV more in the first or 8 meV in the second, and that gain is counted. One that runs out of steps may have up to 50 meV left. The size correction (after Kumagai and Oba) uses a static permittivity of 8.5 to 8.7 by axis.", "Only the nearest neighbours are listed, so longer bonds may be left out.", "The remaining notes are on the crystal's structure and ground state.", "r²SCAN puts Cu's and Ag's filled d levels too high, so such a compound's gap is typically 0.6 to 1.1 eV too narrow, and can close."], "values": {"host_band_gap_eV": 3.54, "stable_charges": [1, -1], "transition_levels": [{"charges": "+1/-1", "above_valence_band_eV": 3.25, "below_conduction_band_eV": 0.29}]}, "structure": {"cell": {"a": 6.427, "b": 6.553, "c": 10.163, "beta": 128.8}, "sites": [["Ag", "2a", 0, 0.1536, 0], ["Ag", "2a", 0.234, 0.3205, 0.7475], ["Zn", "2a", 0.7418, 0.3142, 0.242], ["Si", "2a", 0.4979, 0.184, 0.4951], ["S", "2a", 0.1529, 0.1994, 0.4816], ["S", "2a", 0.4096, 0.3156, 0.2733], ["S", "2a", 0.6124, 0.1265, 0.0075], ["S", "2a", 0.8166, 0.3406, 0.7188]], "relaxed_in": "r²SCAN", "starting_structure": "a calculated one from the Materials Project"}, "ground_state": {"method": "r²SCAN", "program": "our DFT code", "energy_above_hull_meV_per_atom": 0, "magnetic_order": "none"}, "notes_on_the_results": {"notes": ["VASP then ran DD-RSH-CAM on three of the defect's structures and on the perfect cell, with the atoms held. Those are the states that were stable in r²SCAN or might become so, and the hybrid hasn't tested any other charge. The valence-band top is the perfect cell's highest level, moved by r²SCAN's step from its k-point to the true top, and the gap of 3.5 eV is DD-RSH-CAM's by our DFT code. DD-RSH-CAM's share of exact exchange falls from 100% at short range to 17% at long range, which is the inverse of the crystal's electronic permittivity, and is half way between at 0.4 Å.", "As the Fermi level rises through the gap, the defect's charge goes from +1 to −1. (+1/−1) lies 3.25 eV above the valence-band top and 0.29 eV below the conduction-band bottom. It takes more than one electron at once (negative U), and there the charge 0 lies 0.24 eV higher by a hydrogen-like estimate.", "Counting from the valence-band top, the study from r²SCAN's energies, in HSE06's gap of 3.0 eV, has (+1/−1) at 2.74 eV. That puts (+1/−1) 0.21 eV below HSE06's conduction-band bottom.", "At a charge of +1, it has 4 S at 2.26 to 2.29 Å, where Zn had 4 S at 2.32 to 2.36 Å. At a charge of −1, it has 3 S at 2.29 to 2.39 Å and 1 Ag at 2.44 Å, where Zn had 4 S at 2.32 to 2.36 Å, and lies 1.3 Å off the site, and one S atom has moved 1.1 Å off its site."]}, "run_times": {"this_property": ["Our DFT code, r²SCAN DFPT permittivity and Born charges with their ground state (16 atoms, 48 k-points, further k-points of its own for the field's response): 57 s on 16 vCPUs (AMD EPYC).", "Our DFT code, RPA@r²SCAN dielectric matrix at one q-point with its ground state (16 atoms, 2 k-points, 1,391 empty bands, 150 eV screening cutoff): 29 s on 16 vCPUs (AMD EPYC).", "Our DFT code, DD-RSH-CAM single point (16 atoms, 36 k-points): 2.4 min on 16 vCPUs (AMD EPYC).", "Our DFT code, DD-RSH-CAM's screened stand-in single point with band energies (16 atoms, 36 k-points, bands at 1 k-point): 2.5 min on 16 vCPUs (AMD EPYC).", "Our DFT code, r²SCAN single point (16 atoms, 36 k-points): 14 s on 4 vCPUs (AMD EPYC).", "Our DFT code, HSE06 single point with band energies (16 atoms, 36 k-points, bands at 1 k-point): 2.1 min on 16 vCPUs (AMD EPYC).", "Our DFT code, r²SCAN single point with band energies (16 atoms, 60 k-points, bands at 4 k-points): 22 s on 4 vCPUs (AMD EPYC).", "Our DFT code, r²SCAN DFPT Γ-point phonons, permittivity and Born charges with their ground state (16 atoms, 48 k-points, further k-points of its own for the field's response): 1.8 min on 16 vCPUs (AMD EPYC).", "pydefect, finite-size charge corrections, 14 runs: 2 to 4 s each on 4 vCPUs (AMD EPYC), summing to 31 s.", "Its runs, timed or not, include those on the perfect crystal, and the semilocal search for the defect's structures."]}}